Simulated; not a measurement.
{"formula": "Na3Ba2NpSe6", "space_group": "C2/m", "property": "band gap", "method": {"name": "HSE06, without phonons or spin–orbit coupling", "program": "dft", "known_error": "We have no test on such magnets, and in our tests on four magnetic dioxides of actinides HSE06 missed the measured gap by 0.3 eV on average."}, "notes": ["Whether the gap is direct is judged in the zone of the magnetic cell, which is twice as large as the crystal's primitive cell and folds its bands.", "Spin–orbit coupling, which is left out, splits a partly filled f shell, and may change this gap markedly.", "The remaining notes are on the crystal's structure and ground state.", "A partly filled 5f shell has several states in r²SCAN, and a calculation can end in one that is up to 0.1 eV per atom above the lowest, with another gap and another ranking of the magnetic orders.", "The ground state's moments on neptunium are the spins alone, without the orbital moments that spin–orbit coupling brings. The real moments on neptunium, and their order, may be quite different, or they may vanish.", "r²SCAN puts the filled 5f levels of neptunium too high and the empty ones too low, so the real gap may be much wider than r²SCAN's.", "r²SCAN+rVV10 can choose the wrong magnetic order, or give one to a crystal that really has none."], "caution": "Some of these results are doubtful; see the notes after them.", "structure": {"cell": {"a": 7.811, "b": 13.457, "c": 7.185, "beta": 111.31}, "sites": [["Na", "2a", 0, 0, 0], ["Na", "4g", 0, 0.3362, 0], ["Ba", "4h", 0, 0.1685, 0.5], ["Np", "2d", 0, 0.5, 0.5], ["Se", "4i", 0.2883, 0, 0.732], ["Se", "8j", 0.2303, 0.3543, 0.7495]], "relaxed_in": "r²SCAN+rVV10", "starting_structure": "a calculated one from the Alexandria database"}, "values": {"band_gap_eV": 1.0, "gap_type": "indirect", "least_direct_gap_eV": 1.15, "band_gap_with_spin_orbit_eV": null}, "ground_state": {"method": "r²SCAN+rVV10", "program": "dft", "energy_above_hull_meV_per_atom": 70, "band_gap_eV": 0.71, "band_gap_with_spin_orbit_eV": 0.68, "magnetic_order": "antiferromagnetic"}, "notes_on_the_results": {"notes": ["HSE06's state is the lower of two that were found with the d or f orbitals filled differently, by 2 meV per atom.", "HSE06 with spin–orbit coupling isn't set up here for magnets. The change that the coupling makes in r²SCAN+rVV10 would leave a gap of 0.97 eV, but what it does to this partly filled shell there needn't hold in HSE06."]}, "run_times": {"this_property": ["HSE06 single point with band energies, 2 runs (24 atoms, 12 k-points, bands at 5 k-points, spin-polarised): 14 to 28 min each on 32 vCPUs (Intel Xeon).", "PBEsol+U single point, 2 runs (24 atoms, 4 k-points, spin-polarised): 25 to 96 s each on 4 vCPUs (Intel Xeon).", "PBEsol+U single point (24 atoms, 4 k-points, spin-polarised): 1.9 min on 16 vCPUs (Intel Xeon).", "PBEsol+U search for the lowest filling of the orbitals (24 atoms, 4 k-points, spin-polarised, light settings): 5.5 min on 4 vCPUs (Intel Xeon).", "Together these used 23 vCPU-hours."]}}